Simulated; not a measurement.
{"formula": "U2O(PO4)2", "space_group": "Cmce", "property": "band gap", "method": {"name": "HSE06, without phonons or spin–orbit coupling", "program": "dft", "known_error": "We have no test on such magnets, and in our tests on four magnetic dioxides of actinides HSE06 missed the measured gap by 0.3 eV on average."}, "notes": ["HSE06's band edges were sought on its k-mesh, at points where the ground state's bands lie at or near their edges, and where its own levels pointed to a narrower gap. So a place that symmetry doesn't fix is usually taken from those bands, and is only rough.", "Spin–orbit coupling, which is left out, splits a partly filled f shell, and may change this gap markedly.", "Coordinates of k are in the reciprocal axes of the conventional cell.", "The remaining notes are on the crystal's structure and ground state.", "The ground state's moments on uranium are the spins alone, without the orbital moments that spin–orbit coupling brings. The real moments on uranium, and their order, may be quite different, or they may vanish.", "r²SCAN+U can choose the wrong magnetic order, or give one to a crystal that really has none."], "values": {"band_gap_eV": 3.55, "gap_type": "indirect", "valence_top_at": "near k = (0.49, 0.03, 0.5)", "conduction_bottom_at": "zone-boundary point k = (0, 1, 0)", "least_direct_gap_eV": 3.58, "least_direct_gap_at": "near k = (0.5, 0.25, 0)", "band_gap_with_spin_orbit_eV": null, "sizes_of_the_largest_moments_within_atomic_spheres_μB": {"U": 1.6}}, "structure": {"cell": {"a": 7.117, "b": 9.054, "c": 12.75}, "sites": [["U", "8f", 0, 0.2082, 0.0698], ["P", "8f", 0, 0.1092, 0.3575], ["O", "4a", 0, 0, 0], ["O", "8f", 0, 0.0576, 0.6231], ["O", "8f", 0, 0.1407, 0.2412], ["O", "16g", 0.1689, 0.1827, 0.4147]], "relaxed_in": "r²SCAN+U (U = 1 eV on uranium)", "starting_structure": "a calculated one from the Materials Project"}, "ground_state": {"method": "r²SCAN+U", "program": "dft", "energy_above_hull_meV_per_atom": 0, "band_gap_eV": 2.08, "band_gap_with_spin_orbit_eV": 1.74, "magnetic_order": "antiferromagnetic"}, "notes_on_the_results": {"notes": ["HSE06 with spin–orbit coupling isn't set up here for magnets. The change that the coupling makes in r²SCAN+U would leave a gap of 3.22 eV, but what it does to this partly filled shell there needn't hold in HSE06."]}, "run_times": {"this_property": ["HSE06 single point with band energies, 2 runs (26 atoms, 18 k-points, bands at 8 k-points, spin-polarised): 8.5 to 12 min each on 16 vCPUs (AMD EPYC).", "PBEsol+U single point, 2 runs (26 atoms, 8 k-points, spin-polarised): 37 to 63 s each on 4 vCPUs (AMD EPYC).", "PBEsol+U search for the lowest filling of the orbitals (26 atoms, 8 k-points, spin-polarised, light settings): 2.9 min on 4 vCPUs (AMD EPYC).", "Together these used 5.7 vCPU-hours."]}}